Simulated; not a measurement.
{"material": "perovskite SrTiO₃ with 1 W for Ti and 1 Sr vacancy in 8 formula units, in the lowest arrangement found, stress-free", "wanted": "its permittivity, soft modes and gap, as a capacitor's dielectric", "series": ["perovskite SrTiO₃ with n times 1 W for Ti and 1 Sr vacancy, in the lowest arrangement found, stress-free: the share changes", "perovskite ATiO₃ with 1 W for Ti and 1 A vacancy in 8 formula units, in the lowest arrangement found, stress-free: A changes", "perovskite SrMO₃ with 1 W for M and 1 Sr vacancy in 8 formula units, in the lowest arrangement found, stress-free: M changes"], "method": "Plane-wave PAW DFT in VASP 6.6.1 (a patched build, r10), at 0 K and without spin, in a neutral periodic cell, Sr₇Ti₇WO₂₄. It has a cutoff of 600 eV, mostly the GW potentials, a correction for Pulay stress, and 8 k-points, moved a quarter of a step off Γ. The learned potential PET-MAD searched for distortions from 34 shaken starts, and PBEsol relaxed its lowest 2 minima and went on from the lowest. Each functional relaxed the atoms and the lattice itself, and went on downhill wherever a vibration at Γ was unstable, alone or with a strain, whose stiffness was taken from the learned potential. So only distortions with this cell's period were tried. Force constants are by central differences: along all 114 directions in PBEsol, and along the soft and polar ones (19 in r²SCAN+rVV10 and 22 in the LDA) in the others, with PBEsol's between the rest. Optical permittivities and Born charges are by perturbation theory, which VASP doesn't have for meta-GGAs. So each permittivity that is labelled r²SCAN+rVV10 has that functional's structure and forces, but PBEsol's optical part and Born charges on that structure. For fields of 1 MV/cm, the atoms are relaxed at fixed strain under the field's forces on their zero-field Born charges, with the symmetry that the field leaves. Gaps are on a finer mesh through Γ. A hybrid's is for the r²SCAN+rVV10 structure, as PBEsol's gap there plus the hybrid's change from it on a coarse mesh. The dielectric-dependent hybrid is PBE0 with its share of exact exchange set to 1 over PBEsol's mean optical permittivity there.", "definitions": "Permittivities are relative and at fixed strain, for one domain with classical ions at 0 K, and have no part from moving walls, hopping defects or carriers. a, b and c are the conventional axes of the ideal perovskite structure, as this cell deforms them. Where it shears them, values along a, b and c are along the three perpendicular directions that lie nearest to them. A mean is a third of the trace. A numerical range is for every force constant being 0.1 eV/Å² stiffer or softer, and a permittivity is given as over a value where a direction that carries a dipole is too flat to resolve. The permittivity between two fields is the change in electric displacement over the change in field, each applied to the relaxed cell. An axis's soft mode is the lowest transverse vibration that gives at least a tenth of the ions' permittivity along it, or else the one that gives most. Where several give about a tenth, a slight change in the forces can change which that is. A negative frequency is an imaginary one. A polar distortion is one that allows a polarisation which the ions on their ideal sites wouldn't, and may be only a dopant's off-centring. Shifts are from the nearest ideal sites, less the anions' mean shift. Their polarisation has no part from the electrons, and includes that of the atoms that move around a dopant or vacancy, which isn't ferroelectricity. Space groups hold within 0.012 Å, and coordinations are Hoppe's effective ones. A cell's framework is the bonds of the cations on Ti's sites, up to 1.3 times each one's mean length. The cell counts as its phase while it keeps most of the ideal framework's bonds, gains few others, and keeps roughly its shape, so it may be tilted, distorted, or rebuilt around a dopant.", "known_errors": ["Against measurements, where the first method is judged by marks that were set beforehand. In these checks alone, a cell with any polar distortion counts as having a 1/ε of 0, since none of the measured crystals is ferroelectric.", "1/ε of titanates and KTaO₃ at room temperature, in r²SCAN+rVV10, PBEsol and the LDA: 5 values are off by a mean 46%, 61% and 32%, or with signs −43%, −61% and −12% (mark 20%). That misses. Scored again afterwards, with each polar cell's own permittivity: 5 values are off by a mean 36%, 42% and 32%, or with signs −33%, −41% and −12%.", "1/ε of rutile, titanates and BaZrO₃ under 50 K, in r²SCAN+rVV10, PBEsol and the LDA: 6 values are off by a mean 32%, 49% and 31%, or with signs −27%, −49% and −2.7% (mark 20%). That misses.", "1/ε between undoped oxides or their axes, in r²SCAN+rVV10, PBEsol and the LDA: 20 changes are off by 23%, 24% and 26% of their mean size (mark 50%); the sign is right in 20, 20 and 20 of 20 (mark 80%). That passes. Scored again afterwards, with each polar cell's own permittivity: 20 changes are off by 24%, 26% and 26% of their mean size; the sign is right in 20, 19 and 20 of 20.", "1/ε with doping or alloying, in rutile, perovskites and MgO, where Al in rutile has only a sign, in r²SCAN+rVV10, PBEsol and the LDA: 7 changes are off by 132%, 122% and 136% of their mean size (mark 50%); the sign is right in 8, 5 and 7 of 10 (mark 80%). That misses. Scored again afterwards, with each polar cell's own permittivity: 7 changes are off by 62%, 72% and 63% of their mean size; the sign is right in 8, 6 and 7 of 10.", "Whether a crystal, alloy or strained film is ferroelectric when cold, in r²SCAN+rVV10, PBEsol and the LDA: it's right in 17, 15 and 17 of 19 (mark 80%). That passes.", "SrTiO₃'s permittivity between ±1 MV/cm at room temperature, from a fit that is probably extrapolated, and which of two directions in rutile a field lowers more, in r²SCAN+rVV10, PBEsol and the LDA: 1 value is off by 39%, 54% and 17%, or with signs 39%, 54% and 17% (mark 30%); the sign is right in 1, 1 and 1 of 1 (mark 100%). That misses.", "Undoped oxides' soft modes at room temperature, in r²SCAN+rVV10, PBEsol and the LDA: 11 values are off by a mean 17%, 27% and 15%, or with signs −14%, −27% and −9% (mark 15%). That misses.", "Undoped oxides' lattice constants at room temperature, in r²SCAN+rVV10, PBEsol and the LDA: 12 values are off by a mean 0.2%, 0.3% and 1.2%, or with signs −0.2%, −0.3% and −1.2% (mark 0.5%). That passes.", "Undoped oxides' optical permittivity, which for the first method is PBEsol's on its structure, in r²SCAN+rVV10, PBEsol and the LDA: 7 values are off by a mean 15%, 16% and 15%, or with signs 15%, 16% and 15% (mark 10%). That misses.", "Undoped oxides' gaps, mostly optical ones, in HSE06, the dielectric-dependent hybrid, r²SCAN+rVV10, PBEsol and the LDA: 18 values are off by a mean 8%, 6%, 29%, 42% and 40%, or with signs −2.6%, 3.0%, −29%, −42% and −40% (mark 10%); 11 changes are off by 38%, 20%, 38%, 48% and 43% of their mean size (mark 50%); the sign is right in 10, 11, 10, 9 and 10 of 11 (mark 80%). That passes.", "Undoped SrTiO₃ is slightly ferroelectric here in r²SCAN+rVV10 and PBEsol, but not in the LDA, so a change that undoes this can raise its permittivity. The real crystal isn't polar even when cold, because of its ions' quantum motion, which is left out here.", "A ferroelectric cell's permittivity is that of one frozen domain. So a dopant or strain that makes it more polar can lower it here, and yet raise it at room temperature, by bringing the Curie point nearer. No such permittivity has a check against measurements.", "A finer k-mesh moved a soft mode's force constant by up to 0.1 eV/Å² in rutile, anatase and SrTiO₃, which is about 3% of a permittivity of 100, and 30% of one of 1,000. Equivalent axes can differ by as much. Four cases were repeated whole on finer meshes, which moved their gaps by under 1%.", "In the first 63 repeats in Quantum ESPRESSO, with other potentials, PBEsol's 1/ε differed by a median 3%. Soft crystals differed more: KTaO₃'s permittivity was about 330 here and 2,500 there, and BaO's 109 and 75.", "A doped cell is one arrangement, and not an average over them. So the arrangement, and the cell's shape, can decide the sign of a change, and of a trend with the share.", "The learned potential slightly favours polar forms. Of the first 135 cells that were searched again from another seed, two ended lower, by 1 and 4 meV per formula unit. "], "doubts": ["Some of these results are doubtful; see the notes after them."], "static_permittivity_along_a_b_c": {"r²SCAN+rVV10": [122, 122, 122], "PBEsol": [117, 117, 117], "LDA": [114, 114, 114]}, "mean_static_permittivity": {"r²SCAN+rVV10": 122, "PBEsol": 117, "LDA": 114}, "principal_static_permittivities": {"r²SCAN+rVV10": [91.5, 137, 137], "PBEsol": [89.4, 131, 131], "LDA": [96.0, 123, 123]}, "optical_permittivity_along_a_b_c": {"PBEsol on the r²SCAN+rVV10 structure": [6.14, 6.14, 6.14], "PBEsol": [6.11, 6.11, 6.11], "LDA": [6.25, 6.25, 6.25]}, "along c (the most polarisable axis in PBEsol)": {"static_permittivity's_numerical_range": {"r²SCAN+rVV10": [116, 132], "PBEsol": [112, 128], "LDA": [109, 119]}, "permittivity_between_fields_of_±1_MV_per_cm": {"r²SCAN+rVV10": 224, "PBEsol": 227, "LDA": 183}, "polarisation_gained_in_each_field_uC_per_cm2": {"r²SCAN+rVV10": [31.22, 8.31], "PBEsol": [32.03, 8.05], "LDA": [24.36, 7.9]}, "energy_stored_in_each_field_J_per_cm3": {"r²SCAN+rVV10": [10.56, 3.81], "PBEsol": [14.29, 3.69], "LDA": [12.88, 3.65]}}, "soft_mode_along_a_b_c_per_cm": {"r²SCAN+rVV10": [123, 123, 123], "PBEsol": [117, 117, 117], "LDA": [132, 132, 132]}, "its_share_of_the_ions'_permittivity": {"r²SCAN+rVV10": [0.22, 0.22, 0.22], "PBEsol": [0.13, 0.13, 0.13], "LDA": [0.14, 0.14, 0.14]}, "the_cell's_lowest_and_highest_optical_vibration_per_cm": {"PBEsol": [45, 889]}, "gap_eV": {"r²SCAN+rVV10": 2.07, "PBEsol": 1.77, "LDA": 1.7, "HSE06": 3.1, "dielectric-dependent hybrid": 3.11}, "dielectric-dependent_hybrid's_share_of_exact_exchange": 0.163, "space_group": {"r²SCAN+rVV10": "R3, whose arrangement is itself polar", "PBEsol": "R3, whose arrangement is itself polar", "LDA": "R3, whose arrangement is itself polar"}, "a_b_c_A": {"r²SCAN+rVV10": [3.896, 3.896, 3.896], "PBEsol": [3.891, 3.891, 3.891], "LDA": [3.854, 3.854, 3.854]}, "angles_deg": {"r²SCAN+rVV10": [90.0, 90.0, 90.0], "PBEsol": [90.0, 90.0, 90.0], "LDA": [90.1, 90.1, 90.1]}, "volume_per_formula_unit_A3": {"r²SCAN+rVV10": 59.14, "PBEsol": 58.93, "LDA": 57.26}, "mean_polar_shift_of_Ti_along_a_b_c_A": {"r²SCAN+rVV10": [-0.058, -0.058, -0.058], "PBEsol": [-0.064, -0.064, -0.064], "LDA": [-0.05, -0.05, -0.05]}, "polarisation_of_the_ions'_shifts_by_formal_charges_uC_per_cm2": {"r²SCAN+rVV10": 12.6, "PBEsol": 14.6, "LDA": 11.4}, "mean_angle_at_the_anions_that_join_octahedra_deg": {"r²SCAN+rVV10": 171.8, "PBEsol": 170.4, "LDA": 170.2}, "what_explains_them_in_r²SCAN+rVV10": {"by_element": {"Sr": {"mean_bond_A": 2.723, "shortest_bond_A": 2.581, "coordination": 11.4, "largest_shift_A": 0.14, "mean_PBEsol_born_charge_along_a_b_c_e": [2.54, 2.54, 2.54]}, "Ti": {"mean_bond_A": 1.945, "shortest_bond_A": 1.859, "coordination": 5.7, "largest_shift_A": 0.15, "mean_PBEsol_born_charge_along_a_b_c_e": [7.01, 7.01, 7.01]}, "W": {"mean_bond_A": 1.907, "shortest_bond_A": 1.89, "coordination": 6.0, "largest_shift_A": 0.02, "mean_PBEsol_born_charge_along_a_b_c_e": [8.98, 8.98, 8.98]}, "O": {"largest_shift_A": 0.18, "mean_PBEsol_born_charge_along_a_b_c_e": [-3.16, -3.16, -3.16]}}, "framework's_bonds": {"ideal": 48, "lost": 0, "new": 0}, "valence_edge": {"over_the_mean_potential_at_the_oxygen_cores_eV": 122.44, "elements'_shares": {"O": 0.98}}, "conduction_edge": {"over_the_mean_potential_at_the_oxygen_cores_eV": 124.51, "elements'_shares": {"Ti": 0.59, "W": 0.28, "O": 0.11}}}, "changes": {"from": "perovskite SrTiO₃, stress-free", "1000 over the mean static permittivity": {"r²SCAN+rVV10": 6.7, "PBEsol": 5.4, "LDA": 7.3, "methods_agree_on_the_sign": "yes"}, "the permittivity between fields of ±1 MV/cm along the most polarisable axis": {"r²SCAN+rVV10": -15.0, "PBEsol": -40.0, "LDA": -12.0, "methods_agree_on_the_sign": "yes"}, "the gap, in eV": {"r²SCAN+rVV10": -0.31, "PBEsol": -0.35, "LDA": -0.28, "HSE06": -0.39, "dielectric-dependent hybrid": -0.31, "methods_agree_on_the_sign": "yes"}}, "r²SCAN+rVV10_structure": {"cell_A": [[7.792, 0.0, 0.0], [0.0, 7.792, 0.0], [0.0, 0.0, 7.792]], "fractional_positions": {"Sr": "0.0055 0.9940 0.9913; 0.0030 0.9866 0.5045; 0.0045 0.5030 0.9866; 0.4922 0.9922 0.9922; 0.4940 0.9913 0.5055; 0.4913 0.5055 0.9940; 0.4866 0.5045 0.5030", "Ti": "0.2491 0.2454 0.2465; 0.2391 0.2510 0.7386; 0.2386 0.7391 0.2510; 0.2441 0.7441 0.7441; 0.7454 0.2465 0.7491; 0.7465 0.7491 0.2454; 0.7510 0.7386 0.7391", "W": "0.7541 0.2541 0.2541", "O": "0.2393 0.2539 0.0052; 0.9955 0.2322 0.2615; 0.2657 0.0052 0.2485; 0.2726 0.2444 0.5005; 0.0007 0.2478 0.7484; 0.2504 0.0024 0.7539; 0.2539 0.7504 0.0024; 0.0005 0.7726 0.2444; 0.2484 0.5007 0.2478; 0.2559 0.7609 0.5012; 0.0012 0.7559 0.7609; 0.2609 0.5012 0.7559; 0.7644 0.2367 0.0076; 0.5076 0.2644 0.2367; 0.7367 0.0076 0.2644; 0.7322 0.2615 0.4955; 0.5052 0.2485 0.7657; 0.7539 0.0052 0.7393; 0.7485 0.7657 0.0052; 0.5052 0.7393 0.2539; 0.7615 0.4955 0.2322; 0.7478 0.7484 0.5007; 0.5024 0.7539 0.7504; 0.7444 0.5005 0.7726"}}, "notes_on_the_results": {"doubts": ["In r²SCAN+rVV10 and PBEsol a field of 1 MV/cm seems to switch the cell to another polarisation or form, which may even lie slightly lower, so the permittivity between the fields includes that jump, and may not be reversible.", "In the LDA a field of 1 MV/cm polarises it over 50% more than its static permittivity would, so it's probably driven into or near another form, and may not come back.", "In r²SCAN+rVV10, PBEsol and the LDA the cell is polar, so its permittivity may be a frozen ferroelectric's, and far from that at room temperature."]}, "run_times": ["a search with the learned potential PET-MAD (39 atoms): 174 s on 16 vCPUs (AMD EPYC).", "PBEsol relaxation in VASP, 3 runs (39 atoms): 272 to 468 s each on 32 vCPUs (AMD EPYC).", "PBEsol forces on displaced atoms in VASP, 5 runs (39 atoms): 888 to 2,026 s each on 32 vCPUs (AMD EPYC, Intel Xeon).", "r²SCAN+rVV10 relaxation in VASP (39 atoms): 1,462 s on 32 vCPUs (AMD EPYC).", "PBEsol permittivity and Born charges by perturbation theory in VASP, 2 runs (39 atoms): 1,558 to 1,693 s each on 32 vCPUs (AMD EPYC).", "r²SCAN+rVV10 forces on displaced atoms in VASP, 4 runs (39 atoms): 706 to 1,391 s each on 32 vCPUs (AMD EPYC, Intel Xeon).", "r²SCAN+rVV10 relaxation under constant forces in VASP, 9 runs (39 atoms): 1,356 to 1,764 s each on 32 vCPUs (AMD EPYC, Intel Xeon).", "r²SCAN+rVV10 levels on a fine mesh in VASP (39 atoms): 901 s on 32 vCPUs (AMD EPYC).", "PBEsol relaxation under constant forces in VASP, 3 runs (39 atoms): 385 to 1,220 s each on 32 vCPUs (AMD EPYC).", "PBEsol levels on a fine mesh in VASP, 2 runs (39 atoms): 529 to 597 s each on 32 vCPUs (AMD EPYC).", "LDA relaxation in VASP (39 atoms): 539 s on 32 vCPUs (AMD EPYC).", "LDA forces on displaced atoms in VASP, 2 runs (39 atoms): 617 to 1,095 s each on 32 vCPUs (AMD EPYC, Intel Xeon).", "LDA permittivity and Born charges by perturbation theory in VASP (39 atoms): 1,886 s on 32 vCPUs (Intel Xeon).", "LDA relaxation under constant forces in VASP, 2 runs (39 atoms): 505 to 1,049 s each on 32 vCPUs (AMD EPYC).", "LDA levels on a fine mesh in VASP (39 atoms): 462 s on 32 vCPUs (Intel Xeon).", "HSE06 single point in VASP (39 atoms): 1,799 s on 32 vCPUs (Intel Xeon).", "dielectric-dependent hybrid single point in VASP (39 atoms): 933 s on 32 vCPUs (Intel Xeon)."]}